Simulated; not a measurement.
{"formula": "La2Ni3CuAs4", "space_group": "P-4m2", "property": "Bader charges", "method": {"name": "r²SCAN, with Bader's analysis of the density", "program": "our DFT code", "known_error": "In our tests on over 100 crystals, our DFT code's and VASP's mean charges of an element differed by 0.01 e in the median, and by about 0.3 e at most, in perchlorates, where our DFT code's match a calculation with all the electrons."}, "notes": ["Sites are numbered by element in the order of the structure's list, and are given only where an element's atoms differ by 0.05 e or more.", "A Bader charge is not an oxidation state: in a salt it's usually smaller, and in an alloy it also counts how the atoms share the space.", "Our own script averages the atoms' charges, and gives any maximum of the density on a bond between two like atoms of a non-metal or metalloid to those atoms.", "Electrons between the atoms, as in an electride, count as an atom's unless the density has a maximum there."], "structure": {"cell": {"a": 4.272, "c": 9.477}, "sites": [["La", "2g", 0, 0.5, 0.2496], ["Ni", "1a", 0, 0, 0], ["Ni", "2g", 0, 0.5, 0.6119], ["Cu", "1b", 0.5, 0.5, 0], ["As", "1c", 0.5, 0.5, 0.5], ["As", "1d", 0, 0, 0.5], ["As", "2g", 0, 0.5, 0.8673]], "relaxed_in": "r²SCAN", "starting_structure": "a calculated one from the Alexandria database"}, "values": {"mean_charges_e": {"La": 1.58, "Ni": -0.14, "Cu": 0.06, "As": -0.7}, "charges_of_unlike_sites_e": {"As1": -0.51, "As2": -0.51, "As3": -0.88}, "mean_basin_volumes_Å3": {"La": 20.5, "Ni": 13.3, "Cu": 13.2, "As": 19.7}}, "ground_state": {"method": "r²SCAN", "program": "our DFT code", "energy_above_hull_meV_per_atom": 3, "magnetic_order": "none"}, "run_times": {"this_property": ["Our DFT code, r²SCAN single point with Bader charges (10 atoms, 512 k-points): 55 s on 4 vCPUs (AMD EPYC)."]}}